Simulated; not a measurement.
{"material": "amorphous Si₃₈Hf₃₄Al₂₈ oxide", "family": "amorphous high-κ oxides", "design": {"base": "Al", "second": "Si", "second_percent": 38, "third": "Hf", "third_percent": 34, "fourth": null, "fourth_percent": 0, "nitrogen": 0}, "nominal_atomic_percent": {"Al": 9.79, "Hf": 11.89, "O": 65.03, "Si": 13.29}, "method": "One cell of this glass, which learned potentials quenched from the melt and DFT then relaxed. One cell's values scatter about the glass's. Springs kept the hot anions from pairing. So fast a quench leaves more disorder than a real glass has, and the composition may really crystallise or unmix. VASP then calculated the cells in r²SCAN+rVV10 at one k-point, without spin. A cell counts as relaxed if no force is over 0.15 eV/Å. A learned potential proposes how the ions follow a strain or a field, and directions in which it slides are pinned. That can leave one cell's modulus a fifth too high. The moduli are Voigt's averages, an upper bound. Neighbours are counted within 1.32 times the cation's usual distance to its three nearest anions, and their means are over the cations. The mean bond length averages each kind of bond's median. The formation energy is from the elements' crystals and molecules, whose runs had their own cutoff and k-meshes, with no correction. The electrons' responses are plain r²SCAN's. The spectrum is of independent electrons on a finer mesh, with the empty bands raised by HSE06's shift. Tauc's line is fitted where α is 30,000 to 200,000 per cm, and no gap is given where it ends well below the cells' lowest transitions. The index is at 633 nm, from ε∞ in a finite field, with that spectrum's dispersion.", "check_against_measurements": {"summary": "Against measurements on dense films and bulk glasses of oxides and oxynitrides, this method's mean error, and its root-mean-square error in a change, were: density 1% low and 5% (45 cases); Young's modulus 18% low and 21% (29 cases); index 1% high and 3% (34 cases); dielectric constant κ 3% low and 37% (76 cases); Tauc gap 13% low and 23% (31 cases, and 1 with no value). Over amorphous materials of all sorts, they were 1% high and 2% for 50 bond lengths, and 1% high and 13% for 53 coordination numbers. No formation energy or thermal conductivity was compared.", "properties": {"density": {"bar": "met", "least_change_taken_as_resolved": "12%"}, "Young's modulus": {"bar": "missed, with an error in a change of 21% (23% among films), against a bar of 11% and 64% for predicting no change", "least_change_taken_as_resolved": "26%"}, "refractive index": {"bar": "missed, with an error in a change of 4.1% among films, against a bar of 3.5% and 19% for predicting no change", "least_change_taken_as_resolved": "7%"}, "dielectric constant κ": {"bar": "missed, with an error in a change of 37% (45% among films), against a bar of 15% and 90% for predicting no change", "least_change_taken_as_resolved": "57%"}, "Tauc gap": {"bar": "missed, with an error in a change of 23%, against a bar of 9% and 39% for predicting no change", "least_change_taken_as_resolved": "26%"}, "mean bond length": {"bar": "missed, with an error in a change of 2.7% among films, against a bar of 2% and 22% for predicting no change", "least_change_taken_as_resolved": "4%"}, "mean coordination number": {"bar": "missed, with an error in a change of 13% (15% among films), against a bar of 10% and 69% for predicting no change", "least_change_taken_as_resolved": "17%"}}}, "atoms_in_the_cell": {"Al": 10, "Hf": 12, "O": 67, "Si": 14}, "density_g_per_cm3": 4.761, "youngs_modulus_gpa": 96.782, "mean_coordination": 4.722, "mean_bond_length_angstrom": 1.857, "formation_energy_ev_per_atom": -3.246, "static_dielectric_constant": 8.536, "refractive_index": 1.714, "tauc_gap_ev": 6.118, "bulk_modulus_gpa": 66.405, "shear_modulus_gpa": 38.494, "electronic_dielectric_constant": 2.884, "hse06_gap_between_levels_at_gamma_ev": 5.567, "failures": [], "structure_from_the_learned_potential": {"cubic_cell_side_angstrom": 11.111, "positions_angstrom": {"Al": [[6.617, 8.257, 3.003], [5.213, 7.443, 8.443], [0.141, 1.768, 1.993], [0.142, 1.859, 10.196], [3.972, 9.767, 7.365], [0.652, 7.747, 0.013], [8.206, 0.509, 0.363], [3.167, 10.751, 10.352], [4.233, 2.66, 9.977], [1.828, 0.209, 3.276]], "Hf": [[3.168, 5.499, 3.776], [6.648, 9.66, 5.847], [4.065, 4.26, 7.183], [9.924, 5.142, 10.286], [2.481, 5.399, 0.618], [2.97, 2.354, 1.492], [5.428, 0.519, 2.658], [7.038, 6.047, 0.055], [6.095, 9.196, 0.389], [9.026, 4.344, 2.716], [3.348, 8.51, 2.076], [0.476, 2.382, 5.63]], "O": [[0.655, 0.244, 4.67], [8.85, 0.366, 2.031], [3.142, 4.659, 5.555], [6.093, 7.599, 9.994], [0.502, 5.976, 0.246], [1.148, 2.076, 0.551], [1.507, 1.966, 3.128], [5.266, 9.397, 2.408], [0.664, 8.675, 4.81], [1.627, 8.371, 1.268], [10.61, 5.67, 8.533], [2.182, 1.498, 6.432], [3.318, 3.731, 11.014], [10.465, 9.04, 0.267], [5.945, 4.717, 0.95], [9.534, 10.075, 4.28], [4.125, 9.473, 0.062], [3.165, 6.328, 10.13], [8.887, 0.32, 8.097], [7.998, 9.836, 10.703], [8.018, 2.779, 8.048], [5.572, 8.848, 7.386], [3.764, 1.217, 10.843], [3.58, 6.565, 1.811], [7.262, 3.563, 2.986], [2.829, 9.281, 6.185], [6.406, 8.135, 4.685], [9.791, 9.112, 8.899], [8.834, 7.215, 10.478], [1.031, 1.339, 8.832], [6.455, 0.077, 0.924], [10.913, 3.862, 4.461], [0.063, 6.065, 6.007], [3.552, 8.207, 8.481], [6.398, 7.418, 1.442], [5.057, 2.5, 1.946], [5.027, 4.808, 3.444], [10.431, 3.344, 10.091], [3.247, 11.043, 8.509], [10.23, 0.496, 10.916], [8.729, 5.341, 1.044], [2.573, 9.758, 3.576], [5.266, 2.811, 6.605], [1.187, 5.94, 3.61], [8.074, 8.986, 2.368], [10.007, 2.877, 2.001], [7.028, 10.743, 3.899], [10.724, 10.136, 6.692], [5.033, 5.826, 7.823], [5.784, 3.112, 9.461], [2.626, 4.175, 2.276], [3.292, 2.696, 8.461], [0.764, 3.759, 7.055], [8.285, 9.248, 6.761], [0.446, 11.027, 1.998], [5.026, 11.051, 6.409], [1.126, 7.904, 9.48], [2.035, 5.96, 7.824], [7.891, 1.97, 10.594], [7.877, 4.635, 9.823], [7.227, 1.037, 6.211], [3.22, 7.559, 4.14], [9.612, 5.908, 3.81], [3.416, 0.492, 2.315], [5.261, 1.486, 4.367], [1.513, 10.484, 10.74], [9.779, 1.867, 6.193]], "Si": [[0.544, 5.332, 7.361], [2.294, 8.721, 4.825], [9.424, 9.98, 7.613], [5.621, 1.418, 5.916], [7.394, 3.064, 9.533], [8.503, 1.57, 7.122], [9.159, 8.765, 10.314], [8.446, 10.37, 3.117], [0.177, 10.519, 0.461], [2.385, 1.36, 8.002], [2.408, 7.129, 8.943], [5.811, 3.926, 2.374], [11.03, 5.523, 4.482], [10.922, 10.034, 5.099]]}}, "structure_relaxed_by_dft": {"cubic_cell_side_angstrom": 11.058, "positions_angstrom": {"Al": [[6.632, 8.234, 3.015], [5.202, 7.437, 8.414], [0.01, 1.709, 1.959], [0.12, 1.816, 10.126], [3.927, 9.732, 7.311], [0.585, 7.592, 10.997], [8.167, 0.548, 0.37], [3.169, 10.709, 10.316], [4.141, 2.708, 9.979], [1.776, 0.193, 3.257]], "Hf": [[3.245, 5.477, 3.813], [6.632, 9.674, 5.851], [4.003, 4.262, 7.22], [9.852, 5.049, 10.206], [2.46, 5.52, 0.743], [2.888, 2.388, 1.512], [5.377, 0.55, 2.662], [7.005, 6.011, 0.063], [6.126, 9.161, 0.426], [9.039, 4.362, 2.733], [3.385, 8.434, 2.042], [0.484, 2.368, 5.45]], "O": [[0.661, 0.185, 4.665], [8.876, 0.471, 2.051], [3.108, 4.599, 5.561], [6.079, 7.616, 9.965], [0.442, 5.83, 0.19], [1.102, 1.99, 0.553], [1.341, 1.962, 3.164], [5.254, 9.353, 2.438], [0.628, 8.567, 4.78], [1.775, 7.86, 1.126], [10.542, 5.593, 8.449], [2.153, 1.494, 6.372], [3.22, 3.775, 11.017], [10.443, 8.938, 0.313], [5.918, 4.692, 0.974], [9.459, 10.028, 4.29], [4.138, 9.454, 0.104], [3.175, 6.293, 10.118], [8.938, 0.411, 8.065], [7.984, 9.817, 10.667], [7.943, 2.811, 7.946], [5.54, 8.854, 7.374], [3.709, 1.239, 10.829], [3.782, 6.513, 1.906], [7.29, 3.505, 2.958], [2.778, 9.319, 6.106], [6.463, 8.127, 4.699], [9.811, 9.144, 8.918], [8.803, 7.177, 10.392], [1.007, 1.232, 8.792], [6.453, 0.112, 0.96], [10.773, 3.926, 4.351], [0.148, 6.059, 5.946], [3.509, 8.145, 8.401], [6.429, 7.386, 1.466], [5.017, 2.489, 1.927], [5.067, 4.716, 3.517], [10.318, 3.251, 9.938], [3.247, 11.0, 8.475], [10.176, 0.45, 10.862], [8.682, 5.324, 1.031], [2.454, 9.628, 3.448], [5.197, 2.795, 6.64], [1.252, 5.949, 3.537], [8.018, 9.051, 2.3], [9.97, 2.963, 1.834], [6.993, 10.758, 3.886], [10.708, 10.058, 6.684], [5.023, 5.821, 7.794], [5.691, 3.122, 9.407], [2.623, 4.18, 2.331], [3.197, 2.698, 8.46], [0.726, 3.695, 6.928], [8.238, 9.264, 6.82], [0.423, 10.922, 1.997], [4.961, 11.009, 6.343], [1.078, 7.784, 9.366], [2.067, 5.807, 7.819], [7.816, 1.954, 10.484], [7.795, 4.621, 9.75], [7.172, 1.003, 6.21], [3.269, 7.526, 4.185], [9.608, 6.039, 3.721], [3.349, 0.539, 2.388], [5.24, 1.553, 4.348], [1.556, 10.296, 10.764], [9.709, 1.873, 6.03]], "Si": [[0.546, 5.259, 7.293], [2.262, 8.659, 4.78], [9.418, 9.985, 7.623], [5.569, 1.438, 5.902], [7.309, 3.062, 9.438], [8.482, 1.601, 7.042], [9.127, 8.728, 10.285], [8.41, 10.4, 3.111], [0.182, 10.429, 0.458], [2.347, 1.348, 7.946], [2.406, 7.036, 8.902], [5.82, 3.877, 2.386], [11.007, 5.593, 4.399], [10.859, 9.936, 5.093]]}}, "run_times": ["melt and quench on the learned potential PET-MAD-S 1.6 (with VASP's single points, to correct its pressure), 6 runs (100 to 103 atoms): 6,650 to 7,931 s each on 4 vCPUs (AMD EPYC).", "r²SCAN+rVV10 relaxation in VASP, 6 runs (100 to 103 atoms): 306 to 865 s each on 16 vCPUs (AMD EPYC, Intel Xeon).", "r²SCAN response to a field in VASP, 4 runs (100 to 103 atoms): 1,461 to 4,076 s each on 16 vCPUs (AMD EPYC, Intel Xeon).", "r²SCAN+rVV10 force constants in VASP, 4 runs (100 to 103 atoms): 805 to 1,454 s each on 16 vCPUs (AMD EPYC).", "r²SCAN+rVV10 elastic constants in VASP, 6 runs (100 to 103 atoms): 812 to 1,258 s each on 16 vCPUs (AMD EPYC, Intel Xeon).", "HSE06 levels in VASP, 4 runs (100 to 103 atoms): 187 to 260 s each on 16 vCPUs (AMD EPYC, Intel Xeon).", "r²SCAN optical spectrum in VASP, 4 runs (100 to 103 atoms): 646 to 825 s each on 16 vCPUs (AMD EPYC, Intel Xeon)."]}